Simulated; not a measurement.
{"formula": "FeSe2F2", "space_group": "Cmmm", "property": "magnetic ordering temperature, exchange couplings and magnons", "method": {"name": "r²SCAN linear response, with a classical Monte Carlo", "program": "The DFT code and UppASD 6.0.2"}, "notes": ["The spins are turned slightly, with all the electrons free to relax, and the energy is mapped on E = −Σ J e·e over pairs of unit vectors, so a positive J favours parallel spins.", "The Curie–Weiss temperature is much rougher than an ordering temperature, and can have the wrong sign where couplings compete.", "A coupling's neighbours are the number of such pairs that an atom of its first site has, on average.", "The remaining notes are on the crystal's structure and ground state.", "Without a U, r²SCAN+rVV10 can turn an insulating oxide or halide with moments into a metal.", "r²SCAN+rVV10 can give a metal moments that are too large, or that the real one lacks, and can choose the wrong order."], "caution": "Some of these results are doubtful; see the notes after them.", "structure": {"cell": {"a": 7.502, "b": 7.514, "c": 6.694}, "sites": [["Fe", "4e", 0.25, 0.25, 0], ["Se", "4h", 0.2348, 0, 0.5], ["Se", "4j", 0, 0.2326, 0.5], ["F", "4g", 0.1962, 0, 0], ["F", "4i", 0, 0.304, 0]], "relaxed_in": "r²SCAN+rVV10", "starting_structure": "a calculated one from the Alexandria database"}, "values": {"neel_temperature_K": 218, "mean_field_temperature_K": 340, "curie_weiss_temperature_K": -264, "model_keeps_the_order": true, "magnon_bandwidth_meV": 45, "fastest_magnon_speed_km_per_s": 17, "slowest_magnon_speed_km_per_s": 9.5, "mean_spins_with_what_they_induce_μB": {"Fe": 4.12}, "chief_couplings": [{"pair": "Fe–Fe", "distance_Å": 3.75, "neighbours": 4, "spins": "opposed", "J_meV": -19.1}, {"pair": "Fe–Fe", "distance_Å": 5.31, "neighbours": 2, "spins": "parallel", "J_meV": 1.7}, {"pair": "Fe–Fe", "distance_Å": 5.31, "neighbours": 2, "spins": "parallel", "J_meV": 0.7}, {"pair": "Fe–Fe", "distance_Å": 6.69, "neighbours": 2, "spins": "parallel", "J_meV": 1.4}]}, "ground_state": {"method": "r²SCAN+rVV10", "program": "dft", "energy_above_hull_meV_per_atom": 254, "magnetic_order": "antiferromagnetic"}, "notes_on_the_results": {"notes": ["An oxide or a halide without a gap is often a false metal, whose couplings can be far from the real crystal's.", "In this calculation it is a metal.", "All of one atom's couplings add up to: Fe +87.8 meV. In such a sum each counts as positive where it favours this order. The model fades them out between 12 and 24 Å, and each sum is of the faded ones, though the chief couplings are given whole. In the model, parallel spins lie 78 meV per spin above this order, with the structure held.", "In the model this order is stable against every small turn, so no spiral, canting or other order lies lower.", "The magnons are from linear spin-wave theory without anisotropy. The higher magnons would be broadened by the electrons' spin flips.", "The response is on a k-mesh of 500 points, with a smearing of 0.1 eV.", "A metal's distant couplings converge slowly. In our test on 142 metals of up to 16 atoms, by the force theorem, a k-mesh 1.5 times as fine, with the couplings faded out by 36 Å, changed the mean-field temperature by a median 1%. It changed those stiffnesses and magnon speeds that we would give as values by a median 3%, and one in ten by over 14%, and it reversed the order's stability against small turns in 9 of the metals.", "The remaining notes are on the crystal's structure and ground state.", "The crystal's relaxation began in space group P4/mbm with 10 atoms in the primitive cell, and didn't keep that symmetry."]}, "run_times": {"this_property": ["r²SCAN single point (10 atoms, 72 k-points, spin-polarised, light settings): 14 s on 4 vCPUs (AMD EPYC).", "r²SCAN single point with exchange couplings (10 atoms, 500 k-points, spin-polarised): 9.5 min on 8 vCPUs (Intel Xeon).", "UppASD, classical Heisenberg Monte Carlo temperature scan with the model's ground state and spin waves (2 spins and 622 couplings per cell, supercells of some thousands of spins): 3.7 min on 2 vCPUs (AMD EPYC).", "Together these used 84 vCPU-minutes."]}}